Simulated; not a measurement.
{"formula": "ZnO", "space_group": "Pm-3n", "property": "orbital make-up of the electronic states", "method": {"name": "r²SCAN, with Löwdin's projections of the states", "program": "our DFT code", "known_error": "In our tests on 61 crystals, our DFT code and VASP agreed within 0.05 eV on a centre and 1 point on a share nine times in ten, but another choice of orbitals often changes a share by 10 to 60% of itself, and typically moves a centre by 0.1 eV, or by 0.3 for an early metal's d and 0.7 for a metal's p."}, "notes": ["Our DFT code projects the states on free atoms' orbitals, made orthogonal by Löwdin's method, and our own script averages over energy, so counts and shares are approximate.", "A shell's centre is the mean energy of the middle 80% of its filled states, over all its element's atoms, and its marks are the means around their 10% and 90% points. Its count includes its share of the bonds, so a formally empty shell has one too.", "What a shell has below the lowest energy that is counted, as in the 2s bands of N, O and F, is left out, so its count can be short.", "In our tests against measurement (in arXiv:1505.05245 and arXiv:2007.11150), r²SCAN put the d states of Zn and Cd 1.6 to 3.2 eV too high.", "Energies are from the valence-band top, and states are counted down to −12 eV, or −17 for Zn 3d. A shell may have gaps between its marks, so its centre is a mean and needn't be a level. Weight in a distant band can pull a mark far out, and the centre too.", "The shares of the highest filled and the lowest empty state are means over any states that are degenerate with them. Those within 0.3 eV can differ, since a flatter band nearby can outweigh that state.", "The remaining notes are on the crystal's structure and ground state.", "The gap of an oxide of Zn, Cd, In or tetravalent Sn in r²SCAN is often half the real one."], "caution": "Some of these results are doubtful; see the notes after them.", "values": {"filled_shells": {"Zn 3d": {"electrons_per_atom": 9.9, "centre_eV": -4.64, "lower_mark_eV": -5.7, "upper_mark_eV": -2.4}, "O 2p": {"electrons_per_atom": 5.4, "centre_eV": -3.01, "lower_mark_eV": -5.9, "upper_mark_eV": -0.7}}, "shares_within_0.3_eV_of_the_valence_band_top_percent": {"O 2p": 75, "Zn 3d": 23, "the rest": 2}, "shares_within_0.3_eV_of_the_conduction_band_bottom_percent": {"O 2p": 7, "Zn 3d": 1, "the rest": 92}, "shares_of_the_highest_filled_state_percent": {"O 2p": 76, "Zn 3d": 23, "the rest": 1}, "shares_of_the_lowest_empty_state_percent": {"Zn 3d": 1, "the rest": 99}}, "structure": {"cell": {"a": 5.58}, "sites": [["Zn", "6c", 0.25, 0, 0.5], ["O", "6d", 0.25, 0.5, 0]], "relaxed_in": "r²SCAN", "starting_structure": "a calculated one from the Open Quantum Materials Database"}, "ground_state": {"method": "r²SCAN", "program": "our DFT code", "energy_above_hull_meV_per_atom": 102, "magnetic_order": "none"}, "notes_on_the_results": {"notes": ["The rest of the states lies in shells that aren't named, such as most elements' outer s, or in no orbital, as between the atoms. At the conduction-band bottom it is so large that the named shells are a poor description. Most metals' empty p shells aren't projected on, so their neighbours' counts and shares take in part of that weight.", "The remaining notes are on the crystal's structure and ground state.", "The crystal lies 102 meV per atom above another structure of this formula, a measured one (COD 2300450) in space group P6_3mc."]}, "run_times": {"this_property": ["Our DFT code, r²SCAN single point with density of states (12 atoms, 5×5×5 k-mesh, 10×10×10 k-mesh for the density of states): 7 s on 16 vCPUs (Intel Xeon)."]}}